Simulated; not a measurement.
{"material": "amorphous Al₇₁Si₂₉ oxynitride with 18% N", "family": "silicate glasses and oxynitrides", "design": {"base": "Al", "second": "Si", "second_percent": 29, "third": null, "third_percent": 0, "fourth": null, "fourth_percent": 0, "nitrogen": 18}, "nominal_atomic_percent": {"Al": 28.3, "N": 10.83, "O": 49.32, "Si": 11.56}, "method": "One cell of this glass, which learned potentials quenched from the melt and DFT then relaxed. One cell's values scatter about the glass's. Springs kept the hot anions from pairing. So fast a quench leaves more disorder than a real glass has, and the composition may really crystallise or unmix. VASP then calculated the cells in r²SCAN+rVV10 at one k-point, without spin. A cell counts as relaxed if no force is over 0.15 eV/Å. A learned potential proposes how the ions follow a strain or a field, and directions in which it slides are pinned. That can leave one cell's modulus a fifth too high. The moduli are Voigt's averages, an upper bound. Neighbours are counted within 1.32 times the cation's usual distance to its three nearest anions, and their means are over the cations. The mean bond length averages each kind of bond's median. The formation energy is from the elements' crystals and molecules, whose runs had their own cutoff and k-meshes, with no correction. The electrons' responses are plain r²SCAN's. The spectrum is of independent electrons on a finer mesh, with the empty bands raised by HSE06's shift. Tauc's line is fitted where α is 30,000 to 200,000 per cm, and no gap is given where it ends well below the cells' lowest transitions. The index is at 633 nm, from ε∞ in a finite field, with that spectrum's dispersion.", "check_against_measurements": {"summary": "Against measurements on dense films and bulk glasses of oxides and oxynitrides, this method's mean error, and its root-mean-square error in a change, were: density 1% low and 5% (45 cases); Young's modulus 18% low and 21% (29 cases); index 1% high and 3% (34 cases); dielectric constant κ 3% low and 37% (76 cases); Tauc gap 13% low and 23% (31 cases, and 1 with no value). Over amorphous materials of all sorts, they were 1% high and 2% for 50 bond lengths, and 1% high and 13% for 53 coordination numbers. No formation energy or thermal conductivity was compared.", "properties": {"density": {"bar": "met", "least_change_taken_as_resolved": "12%"}, "Young's modulus": {"bar": "missed, with an error in a change of 21% (23% among films), against a bar of 11% and 64% for predicting no change", "least_change_taken_as_resolved": "26%"}, "refractive index": {"bar": "missed, with an error in a change of 4.1% among films, against a bar of 3.5% and 19% for predicting no change", "least_change_taken_as_resolved": "7%"}, "dielectric constant κ": {"bar": "missed, with an error in a change of 37% (45% among films), against a bar of 15% and 90% for predicting no change", "least_change_taken_as_resolved": "57%"}, "Tauc gap": {"bar": "missed, with an error in a change of 23%, against a bar of 9% and 39% for predicting no change", "least_change_taken_as_resolved": "26%"}, "mean bond length": {"bar": "missed, with an error in a change of 2.7% among films, against a bar of 2% and 22% for predicting no change", "least_change_taken_as_resolved": "4%"}, "mean coordination number": {"bar": "missed, with an error in a change of 13% (15% among films), against a bar of 10% and 69% for predicting no change", "least_change_taken_as_resolved": "17%"}}}, "atoms_in_the_cell": {"Al": 29, "N": 11, "O": 51, "Si": 12}, "density_g_per_cm3": 2.935, "youngs_modulus_gpa": 144.516, "mean_coordination": 4.366, "mean_bond_length_angstrom": 1.789, "formation_energy_ev_per_atom": -2.754, "static_dielectric_constant": 7.519, "refractive_index": 1.7, "tauc_gap_ev": 5.371, "bulk_modulus_gpa": 106.875, "shear_modulus_gpa": 56.689, "electronic_dielectric_constant": 2.838, "hse06_gap_between_levels_at_gamma_ev": 4.295, "failures": [], "structure_from_the_learned_potential": {"cubic_cell_side_angstrom": 10.583, "positions_angstrom": {"Al": [[7.747, 9.96, 2.102], [9.865, 0.661, 8.671], [4.546, 5.686, 9.514], [8.345, 8.076, 4.545], [0.042, 0.877, 1.185], [6.623, 0.505, 8.31], [6.175, 4.003, 8.116], [9.975, 5.856, 3.589], [1.443, 9.316, 6.954], [9.331, 10.525, 6.198], [5.898, 3.994, 0.508], [7.183, 7.869, 9.472], [7.723, 2.398, 4.851], [1.621, 8.855, 1.482], [9.035, 3.498, 10.152], [6.968, 8.323, 6.946], [5.305, 6.25, 5.861], [3.348, 3.024, 0.018], [4.705, 5.895, 2.533], [2.307, 2.151, 3.061], [5.31, 0.704, 3.655], [5.644, 8.168, 3.477], [3.085, 9.91, 4.223], [0.855, 3.913, 0.81], [0.414, 5.959, 6.201], [0.761, 3.93, 8.649], [4.185, 1.683, 7.782], [2.981, 10.483, 10.009], [8.087, 5.768, 6.595]], "N": [[2.891, 9.655, 5.945], [10.239, 2.49, 8.441], [4.964, 0.044, 7.581], [9.906, 7.682, 3.756], [0.163, 10.067, 4.909], [2.867, 8.061, 0.381], [9.367, 0.066, 2.295], [8.349, 0.931, 7.579], [10.241, 4.925, 10.015], [2.684, 9.215, 8.476], [4.577, 10.097, 0.37]], "O": [[6.212, 1.59, 4.755], [7.396, 6.902, 7.972], [7.844, 8.925, 0.646], [9.069, 1.213, 4.829], [1.536, 4.755, 7.216], [3.175, 2.7, 6.762], [5.22, 6.604, 4.101], [9.053, 7.584, 9.751], [6.195, 4.973, 9.63], [9.85, 10.373, 10.207], [0.715, 1.405, 2.986], [9.422, 5.548, 5.338], [7.259, 8.782, 3.333], [5.479, 7.494, 10.05], [3.768, 5.38, 5.93], [5.028, 7.63, 1.902], [1.118, 5.774, 4.549], [5.119, 8.021, 6.705], [0.046, 8.285, 1.072], [6.054, 4.787, 2.167], [6.402, 4.998, 6.645], [1.639, 10.548, 0.757], [8.575, 5.672, 2.517], [6.881, 0.845, 10.09], [4.816, 9.577, 3.957], [1.94, 3.861, 9.904], [3.266, 1.566, 9.422], [5.058, 2.349, 0.647], [7.231, 7.053, 5.508], [3.502, 0.935, 3.463], [4.193, 4.687, 0.402], [7.713, 3.691, 0.816], [3.044, 5.684, 2.684], [0.866, 7.803, 6.036], [2.303, 2.825, 1.453], [6.311, 0.507, 2.105], [7.958, 3.295, 3.422], [0.029, 10.17, 7.524], [0.603, 4.787, 2.403], [4.249, 4.368, 8.264], [7.948, 3.56, 8.692], [3.318, 6.6, 8.728], [9.787, 6.006, 7.64], [1.89, 8.829, 3.319], [8.207, 9.204, 5.931], [2.357, 3.505, 4.097], [8.345, 3.324, 6.224], [0.862, 7.317, 9.132], [10.228, 2.532, 0.616], [5.823, 2.302, 8.07], [7.093, 9.297, 8.456]], "Si": [[0.557, 8.492, 4.472], [1.919, 4.897, 3.464], [10.112, 6.397, 9.21], [4.054, 9.334, 7.134], [3.196, 4.303, 6.961], [9.435, 8.864, 0.218], [5.694, 0.799, 0.55], [7.688, 4.387, 2.342], [2.413, 7.737, 9.34], [10.111, 0.528, 3.735], [8.726, 2.596, 7.599], [4.545, 8.4, 0.504]]}}, "structure_relaxed_by_dft": {"cubic_cell_side_angstrom": 10.574, "positions_angstrom": {"Al": [[7.724, 9.952, 2.092], [9.871, 0.659, 8.65], [4.548, 5.691, 9.505], [8.345, 8.066, 4.536], [0.039, 0.88, 1.175], [6.624, 0.51, 8.307], [6.181, 4.0, 8.113], [9.963, 5.843, 3.589], [1.443, 9.286, 6.966], [9.324, 10.517, 6.188], [5.889, 3.989, 0.512], [7.175, 7.865, 9.462], [7.712, 2.4, 4.854], [1.619, 8.843, 1.484], [9.021, 3.502, 10.16], [6.965, 8.321, 6.937], [5.312, 6.243, 5.849], [3.344, 3.035, 0.016], [4.696, 5.893, 2.519], [2.301, 2.143, 3.054], [5.295, 0.7, 3.656], [5.649, 8.152, 3.487], [3.086, 9.892, 4.222], [0.858, 3.92, 0.806], [0.411, 5.954, 6.2], [0.759, 3.936, 8.636], [4.192, 1.69, 7.779], [2.966, 10.49, 9.989], [8.082, 5.764, 6.591]], "N": [[2.88, 9.626, 5.941], [10.252, 2.485, 8.409], [4.964, 0.049, 7.571], [9.905, 7.668, 3.744], [0.144, 10.055, 4.894], [2.858, 8.022, 0.395], [9.344, 0.08, 2.278], [8.346, 0.931, 7.566], [10.236, 4.922, 10.025], [2.685, 9.214, 8.484], [4.556, 10.086, 0.361]], "O": [[6.2, 1.591, 4.754], [7.401, 6.899, 7.96], [7.825, 8.918, 0.635], [9.05, 1.215, 4.821], [1.542, 4.761, 7.21], [3.181, 2.7, 6.754], [5.217, 6.584, 4.092], [9.042, 7.575, 9.744], [6.198, 4.97, 9.627], [9.838, 10.364, 10.19], [0.714, 1.394, 2.978], [9.408, 5.542, 5.333], [7.26, 8.772, 3.325], [5.472, 7.486, 10.036], [3.771, 5.379, 5.918], [5.034, 7.632, 1.904], [1.118, 5.764, 4.557], [5.117, 8.017, 6.695], [0.047, 8.274, 1.067], [6.044, 4.778, 2.17], [6.399, 4.989, 6.64], [1.636, 10.534, 0.745], [8.562, 5.68, 2.515], [6.872, 0.838, 10.088], [4.818, 9.564, 3.964], [1.942, 3.869, 9.888], [3.275, 1.579, 9.412], [5.045, 2.348, 0.652], [7.218, 7.047, 5.499], [3.494, 0.926, 3.459], [4.189, 4.695, 0.405], [7.705, 3.688, 0.822], [3.034, 5.687, 2.682], [0.855, 7.789, 6.044], [2.298, 2.824, 1.447], [6.286, 0.496, 2.105], [7.952, 3.301, 3.43], [0.025, 10.144, 7.508], [0.598, 4.781, 2.406], [4.252, 4.368, 8.257], [7.958, 3.555, 8.691], [3.323, 6.603, 8.71], [9.782, 5.976, 7.642], [1.889, 8.824, 3.317], [8.196, 9.198, 5.921], [2.358, 3.493, 4.095], [8.341, 3.328, 6.22], [0.861, 7.312, 9.115], [10.225, 2.536, 0.611], [5.831, 2.3, 8.077], [7.081, 9.291, 8.447]], "Si": [[0.553, 8.481, 4.471], [1.919, 4.891, 3.47], [10.104, 6.387, 9.211], [4.051, 9.333, 7.123], [3.199, 4.305, 6.952], [9.424, 8.859, 0.217], [5.675, 0.794, 0.55], [7.676, 4.389, 2.345], [2.413, 7.73, 9.338], [10.089, 0.528, 3.723], [8.733, 2.594, 7.589], [4.532, 8.388, 0.507]]}}, "run_times": ["melt and quench on the learned potential PET-MAD-S 1.6 (with VASP's single points, to correct its pressure), 6 runs (100 to 103 atoms): 12,759 to 13,403 s each on 4 vCPUs (AMD EPYC).", "r²SCAN+rVV10 relaxation in VASP, 6 runs (100 to 103 atoms): 306 to 726 s each on 16 vCPUs (AMD EPYC).", "r²SCAN response to a field in VASP, 4 runs (100 to 103 atoms): 903 to 1,217 s each on 16 vCPUs (AMD EPYC).", "r²SCAN+rVV10 force constants in VASP, 4 runs (100 to 103 atoms): 422 to 652 s each on 16 vCPUs (AMD EPYC).", "r²SCAN+rVV10 elastic constants in VASP, 6 runs (100 to 103 atoms): 808 to 1,447 s each on 16 vCPUs (AMD EPYC).", "HSE06 levels in VASP, 4 runs (100 to 103 atoms): 109 to 168 s each on 16 vCPUs (AMD EPYC).", "r²SCAN optical spectrum in VASP, 4 runs (100 to 103 atoms): 365 to 742 s each on 16 vCPUs (AMD EPYC)."]}